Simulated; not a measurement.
{"formula": "CuInSe2", "space_group": "I-42d", "property": "sound speeds, the Debye temperature, and rough estimates of the thermal conductivity", "method": {"name": "Christoffel's equation for sound, starting from the crystal as relaxed in vdW-DF-cx", "program": "VASP 6.6.1", "run_in": "vdW-DF-cx", "by_quantity": ["Debye temperature, longitudinal speed of sound, transverse speed of sound: vdW-DF-cx, from the elastic constants"], "in_general": "The elastic constants, from strained cells in the ground state's own method, give the speeds and the Debye temperature. Cahill's model gives the conductivity of a glass, and Slack's formula a rough one for the crystal, with no scattering calculated and the anharmonicity guessed from Poisson's ratio. In our test on 51 measured crystals, with r²SCAN's elastic constants, Slack's was typically off by a factor of 2.6, either way. The ground state's own program gives the stresses. Our own scripts fit the elastic constants to them, and apply the published formulas."}, "values": {"longitudinal_sound_speed_of_a_polycrystal_in_km/s": 3.92, "shear_sound_speed_of_a_polycrystal_in_km/s": 1.9, "Debye_mean_of_the_sound_speeds_in_km/s": 2.11, "highest_sound_speed_in_any_direction_in_km/s": 4.18, "lowest_sound_speed_in_any_direction_in_km/s": 1.44, "acoustic_impedance_of_a_polycrystal_in_MRayl": 22.4, "Debye_temperature_from_the_elastic_constants_in_K": 216, "least_lattice_thermal_conductivity_at_300_K_by_Cahill's_model_in_W/(m_K)": 0.49, "lattice_thermal_conductivity_at_300_K_by_Slack's_formula_in_W/(m_K)": null}, "structure": {"cell": {"a": 5.791, "c": 11.663}, "sites": [["Cu", "4a", 0, 0, 0], ["In", "4b", 0, 0, 0.5], ["Se", "8d", 0.2169, 0.25, 0.125]], "relaxed_in": "vdW-DF-cx", "starting_structure": "a measured one from the Crystallography Open Database"}, "notes_on_the_results": {"notes": ["Sound, from the elastic constants by VASP's vdW-DF-cx: in a polycrystal 3.92 km/s lengthwise and 1.90 in shear, from a bulk modulus of 60.5 GPa, a shear modulus of 20.5 GPa and a density of 5.71 g/cm³. Its acoustic impedance is 22.4 MRayl.", "The three waves' speeds in km/s are 3.65, 2.27 and 2.27 along a; 3.68, 2.27 and 2.27 along c. Over all directions they range from 1.44 to 4.18.", "Debye temperature: 216 K, from a mean speed of 2.11 km/s, which is over the single crystal's directions and weights the slowest waves most.", "Cahill's model gives 0.49 W/(m K) at 300 K for the conductivity that its lattice would have as a glass, which is roughly the least that it could have.", "In vdW-DF-cx it is a metal, whose electrons carry and scatter heat, so Slack's estimate is left out."]}, "run_times": {"this_calculation": ["The learned potential PET-OMat, finite-difference Hessian to precondition DFT's relaxation, 4 runs (8 atoms): 8 to 9 s each on 4 vCPUs, summing to 34 s.", "VASP, vdW-DF-cx relaxation in a fixed cell for the elastic constants, 4 runs (8 atoms, 12×12×12 k-mesh, 3 steps): 10 to 34 min each on 16 vCPUs (AMD EPYC), summing to 88 min.", "Together these used 24 vCPU-hours."]}}